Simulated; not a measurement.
{"what": "The passage of one Bi atom through graphene with a divacancy rebuilt as three pentagons and three heptagons.", "series": ["Metals through graphene with a divacancy rebuilt as three pentagons and three heptagons (the metal changes)", "Bi through openings in graphene (the opening changes)"], "method": "Plane-wave PAW DFT in our DFT code, with a smooth cutoff about 390 eV, Gaussian smearing of 0.05 eV, a dipole correction and a search for lower electronic states at each minimum and top. Structures, and every value that names no other method, are from r²SCAN+rVV10 on a shifted 2×2 k-mesh, at its own lattice constant. The values of HSE06+rVV10, rev-vdW-DF2, RPBE are single points at those structures, and not their own minima or saddles. HSE06's rVV10 has our DFT code's own fitted damping. RPBE has no dispersion. Each value under energies includes the change that r²SCAN+rVV10 gave on a shifted 4×4 k-mesh. The periodic cell is neutral, with one guest, and the sheet free-standing, with no substrate, metal film or field. Energies are static, with no zero-point or thermal terms, and with collinear spin and no spin–orbit coupling.", "search": "The learned potential PET-MAD-S 1.6 proposed the structures: it dropped the atom on up to ten spots of each face (or of one, where they're alike) and put it at 16 random places in the sheet, all within 2.3 Å of the defect's middle, and relaxed 8 ways through, of which 1 had its minima relaxed in DFT. The minima and tops given here were then relaxed in r²SCAN+rVV10, with every atom free and the cell fixed, the tops by a climbing elastic band. The atom was also dropped into the widest channel in r²SCAN+rVV10 itself. The path is the lowest over all those hops, which may be joined through copies by symmetry. Hops that looked far lower than the highest weren't climbed. No path was tried on which the atom stays behind in place of one of the sheet's, so a lower route may exist. The landings and the path were chosen on the coarser k-mesh. In choosing the deepest minimum, one more within 0.15 eV of the lowest was also compared on the finer one.", "lab_check": "The barriers are unchecked, as we found no measured one for a metal's passage through a known opening. Against related measurements, mostly on supported sheets or bulk crystals, r²SCAN+rVV10 missed two of our marks. Taking a top under the free atom's energy plus 0.3 eV as passable, it gave 4 of 5 reported outcomes (3 of them inferred with DFT's help), but not the only one that was blocked, Au at bilayer silica. For K on graphene it gave a binding 46% (0.46 eV) stronger, and a height just over 7% lower, than those on graphite, against marks of 25% and 7%. It met our marks on 6 bond lengths in graphene's holes (1.2% off on average; 4 are EXAFS fits of N-doped carbon powders) and on adatoms' sites and magnetism (5 of 6 right, but not Co's site).", "known_errors": "The search can miss a lower path or minimum. A second one, with other random starts and twice the effort, moved 5 of 58 random cases' barriers by over 0.1 eV: one down by 0.4 eV (53%), and four up by 8 to 14%. Another learned potential led DFT to a barrier over 0.1 eV lower in 2 of 27 (by 4 to 5%), and to such a deeper minimum in 1 of 28 (by 7% of its binding). Cells about twice as large moved 10 barriers by 0.05 eV on average (1.5% of their mean, but 45% of the smallest), and their binding energies by up to 7%, though the cases that depend most on the k-mesh weren't among them. In 4 cases VASP, on the same structures, differed by up to 0.02 eV in the barrier (at most 8%) and up to 0.13 eV in the binding energy (29% of that one).", "definitions": "A minimum counts if the guest has pulled none of the sheet's atoms from its place and lies within 3.1 Å of the defect's axis, or else only where no other was found. A landing is the lowest such one that an atom dropped from that side relaxed into, which can lie within the sheet, or at which the proposed paths stopped at over 0.5 Å from the middle on that side, if the way from there has the same top. A barrier is the path's top over that landing, so it leaves out the energy to get away again afterwards. The binding energy is the free atom's and the empty sheet's, less that of the deepest minimum that counts, which needn't lie on the path. A height is over the sheet's middle plane, as that lies about the atom. The solid metal is rhombohedral Bi.", "empty_sheet": {"cell": "C70", "unstrained_lattice_constant_A": 2.455, "faces_are_alike": true, "widest_straight_channel_radius_to_the_nuclei_A": 1.59, "buckling_A": 0.01, "cell_moment_muB": {"r²SCAN+rVV10": 0.0, "HSE06+rVV10": 0.0, "rev-vdW-DF2": 0.0, "RPBE": 0.0}, "about_the_moments": "On the finer k-mesh r²SCAN+rVV10 gives the cell 0.72 μB, so these moments, and the splitting of any levels, come partly from the coarser one.", "work_function_of_the_upper_face_eV": 4.74, "about": "This is the lowest form that was found from starts near the plain cut. One whose atoms have hopped to other sites could be lower."}, "free_atom_moment_muB": {"r²SCAN+rVV10": 3.0, "HSE06+rVV10": 3.0, "rev-vdW-DF2": 3.0, "RPBE": 3.0}, "outcome": "In r²SCAN+rVV10 the cell's moment is 2 μB at the upper landing and 0 at the top, so the barrier assumes that the spin changes freely on the way.", "energies": {"barrier_from_above_eV": {"r²SCAN+rVV10": 8.59, "HSE06+rVV10": 8.66, "rev-vdW-DF2": 8.3, "RPBE": 8.49}, "binding_energy_eV": {"r²SCAN+rVV10": 0.71, "HSE06+rVV10": 0.93, "rev-vdW-DF2": 0.84, "RPBE": 0.21}, "top_over_the_free_atom_eV": {"r²SCAN+rVV10": 7.88, "HSE06+rVV10": 7.72, "rev-vdW-DF2": 7.46, "RPBE": 8.28}, "deepest_minimum_over_the_solid_metal_eV": {"r²SCAN+rVV10": 1.83}, "top_over_the_solid_metal_eV": {"r²SCAN+rVV10": 10.42}, "deepest_minimum_over_an_adatom_on_the_perfect_sheet_eV": {"r²SCAN+rVV10": -0.54, "HSE06+rVV10": -0.73, "rev-vdW-DF2": -0.65, "RPBE": -0.33}, "top_over_an_adatom_on_the_perfect_sheet_eV": {"r²SCAN+rVV10": 8.05, "HSE06+rVV10": 7.92, "rev-vdW-DF2": 7.64, "RPBE": 8.17}}, "agreement": {"barrier_from_above": "The 4 functionals span 0.36 eV (4% of r²SCAN+rVV10's value), and agree on the sign.", "binding_energy": "The 4 functionals span 0.72 eV (101% of r²SCAN+rVV10's value), and agree on the sign.", "top_over_the_free_atom": "The 4 functionals span 0.82 eV (10% of r²SCAN+rVV10's value), and agree on the sign."}, "rates": {"about": "log₁₀ of the passages a second of an atom at the upper landing, by Arrhenius's law with an assumed, and not calculated, attempt frequency of 10¹³ per second. It leaves out getting away on the far side, and the atom's leaving by easier ways.", "at_100_C": {"r²SCAN+rVV10": -103.0, "HSE06+rVV10": -104.0, "rev-vdW-DF2": -99.1, "RPBE": -101.7, "spread_in_decades": 4.9}, "at_400_C": {"r²SCAN+rVV10": -51.3, "HSE06+rVV10": -51.8, "rev-vdW-DF2": -49.1, "RPBE": -50.6, "spread_in_decades": 2.7}}, "landing_from_above": {"height_A": 2.52, "nearest_neighbours_A": {"C": [2.41]}, "guest_hirshfeld_moment_muB": 1.74, "guest_bader_charge_e": 0.43, "largest_move_of_a_sheet_atom_A": 0.18, "cell_moment_muB": {"r²SCAN+rVV10": 1.99, "HSE06+rVV10": 2.0, "rev-vdW-DF2": 1.88, "RPBE": 1.95}, "about_the_moments": "On the finer k-mesh r²SCAN+rVV10 gives the cell 1.75 μB, so these moments, and the splitting of any levels, come partly from the coarser one.", "work_function_of_the_upper_face_eV": 4.4}, "top_of_the_path": {"height_A": -0.04, "nearest_neighbours_A": {"C": [2.07, 2.09, 2.1, 2.13, 2.42]}, "guest_hirshfeld_moment_muB": 0.0, "guest_bader_charge_e": 1.46, "sheet_bonds_opened": ["C–C from 1.52 to 3.13 Å", "C–C from 1.52 to 3.11 Å"], "largest_move_of_a_sheet_atom_A": 1.21, "cell_moment_muB": {"r²SCAN+rVV10": 0.0, "HSE06+rVV10": 0.0, "rev-vdW-DF2": 0.0, "RPBE": 0.0}, "work_function_of_the_upper_face_eV": 4.69, "energy_of_bending_the_sheet_alone_eV": 10.84}, "path": {"about": "From above to below, in r²SCAN+rVV10, without the finer mesh. Energies count from the landing from above, and the images' include the smearing's entropy.", "steps": [{"minimum_eV": 0.0, "height_A": 2.52, "nearest_neighbours_A": {"C": [2.41]}}, {"hop": "not climbed, as it looked far lower than the highest"}, {"minimum_eV": 0.14, "height_A": 2.25, "nearest_neighbours_A": {"C": [2.43, 2.51, 2.52]}}, {"hop": "climbed", "top_eV": 8.57, "images_height_A": [2.25, 2.25, 2.17, 1.46, -0.04, -1.5, -1.81, -2.22, -2.25], "images_eV": [0.14, 0.18, 1.72, 5.44, 8.57, 4.96, 3.59, 1.01, 0.14], "images_cell_moment_muB": [1.0, 1.0, 1.0, 1.0, 0.0, 1.0, 1.0, 1.0, 1.0]}, {"minimum_eV": 0.14, "height_A": -2.25, "nearest_neighbours_A": {"C": [2.43, 2.51, 2.52]}}, {"hop": "not climbed, as it looked far lower than the highest"}, {"minimum_eV": 0.0, "height_A": -2.52, "nearest_neighbours_A": {"C": [2.41]}}], "crosses_this_far_from_the_axis_A": 1.5}, "structures": {"about": "Cartesian positions in Å, from r²SCAN+rVV10, of the guest and of 24 of the sheet's atoms about its way.", "cell": [[14.728, 0.0, 0.0], [-7.364, 12.755, 0.0], [0.0, 0.0, 14.0]], "empty": ["C -1.27 3.60 0.00", "C -0.17 2.70 0.00", "C 2.36 -2.65 0.00", "C 3.62 -3.43 0.00", "C 2.42 -1.20 0.00", "C 2.42 1.20 0.00", "C 3.75 0.69 0.00", "C 1.12 3.37 0.00", "C 2.36 2.65 0.00", "C 3.75 -0.70 0.00", "C -3.47 0.72 0.00", "C -2.48 -2.90 0.00", "C -1.27 -3.59 0.00", "C -3.48 -0.72 0.00", "C -2.25 -1.50 0.00", "C -2.25 1.50 0.00", "C -2.48 2.90 0.00", "C 1.16 -4.84 0.00", "C -0.17 -2.70 0.00", "C 1.12 -3.37 0.00", "C 0.00 0.00 0.00", "C 1.49 0.00 0.00", "C -0.74 1.29 0.00", "C -0.74 -1.29 0.00"], "landing_from_above": ["Bi -0.71 -1.25 2.59", "C -1.27 3.60 -0.01", "C -0.17 2.71 -0.02", "C 2.36 -2.65 0.02", "C 3.61 -3.43 0.02", "C 2.42 -1.20 0.02", "C 2.43 1.21 -0.01", "C 3.75 0.70 0.00", "C 1.12 3.38 -0.03", "C 2.37 2.66 -0.03", "C 3.75 -0.70 0.02", "C -3.48 0.72 0.02", "C -2.48 -2.90 -0.03", "C -1.27 -3.60 -0.03", "C -3.49 -0.72 0.03", "C -2.28 -1.51 0.04", "C -2.25 1.50 0.01", "C -2.48 2.90 0.00", "C 1.16 -4.85 0.00", "C -0.16 -2.73 0.03", "C 1.12 -3.39 0.02", "C 0.03 0.05 0.01", "C 1.49 0.02 0.00", "C -0.73 1.30 -0.01", "C -0.74 -1.29 0.18"], "top_of_the_path": ["Bi 0.77 -1.34 -0.14", "C -1.34 3.74 0.47", "C -0.26 2.91 0.71", "C 2.60 -2.97 -1.14", "C 3.80 -3.64 -0.87", "C 2.66 -1.58 -0.98", "C 2.33 1.26 0.48", "C 3.60 0.59 0.03", "C 1.10 3.47 0.56", "C 2.34 2.74 0.48", "C 3.71 -0.79 -0.47", "C -3.55 0.79 0.56", "C -2.31 -2.82 0.03", "C -1.17 -3.61 -0.46", "C -3.54 -0.67 0.49", "C -2.27 -1.38 0.46", "C -2.39 1.68 0.71", "C -2.57 3.03 0.48", "C 1.25 -5.11 -0.88", "C 0.05 -3.10 -0.95", "C 1.28 -3.74 -1.14", "C -0.27 0.49 1.06", "C 1.21 0.49 0.88", "C -0.94 1.64 0.94", "C -1.02 -0.78 0.82"]}, "run_times": ["relaxation with r²SCAN+rVV10 in our DFT code (2 atoms): 4 s on 8 vCPUs (AMD EPYC).", "starting structures, relaxed by the learned potential PET-MAD-S 1.6 (70 atoms): 69 s on 4 vCPUs (AMD EPYC).", "r²SCAN+rVV10 relaxations in our DFT code, with searches for lower electronic states, 9 runs (70 to 71 atoms): 49 to 167 s each on 16 vCPUs (AMD EPYC).", "a search for resting places and paths, by the learned potential PET-MAD-S 1.6 (71 atoms): 626 s on 8 vCPUs (AMD EPYC).", "r²SCAN+rVV10 climbing elastic band in our DFT code, with a search for lower electronic states at its top (71 atoms): 917 s on 16 vCPUs (AMD EPYC).", "single points in our DFT code, with searches for lower electronic states, by r²SCAN+rVV10, rev-vdW-DF2, RPBE, 5 runs (1 to 71 atoms): 38 to 357 s each on 16 vCPUs (AMD EPYC, AMD EPYC 9755).", "HSE06+rVV10 single point in our DFT code, started from r²SCAN+rVV10's, with searches for lower electronic states (71 atoms): 26 s on one H100.", "HSE06+rVV10 single point in our DFT code, started from r²SCAN+rVV10's, with searches for lower electronic states, 3 runs (1 to 71 atoms): 12 to 27 s each on one H200.", "single points in our DFT code, with searches for lower electronic states, by r²SCAN+rVV10 (70 atoms): 133 s on 16 vCPUs (AMD EPYC).", "r²SCAN+rVV10 relaxation of the solid metal in our DFT code (2 atoms): 11 s on 8 vCPUs (AMD EPYC)."]}